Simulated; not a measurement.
{"fragment": "Co", "formula": "Co", "covered_by": "Si*, 16 in the cell, or 13.7 a nm²", "face": "CoSi(100)", "about": "Part of a network of reactions for the thermal atomic layer deposition of CoSi on itself. The slab was cut from the crystal at rev-vdW-DF2's lattice (a = 4.419 Å), and is 7.5 Å thick, with its lowest 50% of atoms held and Co and Si outermost. In rev-vdW-DF2 it had the lowest surface energy, by only 1 to 3%, of 29 endings of 6 low-index faces that aren't polar, each in its smallest cell, at chemical potentials midway between those of the film's equilibria with its two neighbouring solids. In rev-vdW-DF2's tests of this slab with Cl, CO and an adatom, a finer k-mesh than the energies' moved an energy of adsorption by up to 0.008 eV (0.5%), a wider cell (where the site was the same) by 0.005 eV (0.3%), and more held layers by 0.01 eV (0.7%), where the percentages are of those energies' mean size. The clean slab has no moment in rev-vdW-DF2, but r²SCAN+rVV10 has a magnetic state that is 20 meV an atom lower, which isn't used.", "method": "Plane-wave PAW DFT in our DFT code. rev-vdW-DF2 made the structures and vibrations, from starts that learned potentials proposed, and r²SCAN+rVV10, optB88-vdW and RPBE are single points on those structures. optB88-vdW is close kin to rev-vdW-DF2, so their agreement shows little. RPBE has no dispersion, so it binds large fragments too weakly, to the slab and to each other. A star marks what is adsorbed. Energies are electronic, with no zero-point energy unless they say so. PET-MAD ran with D3 dispersion. The slab is Co48Si48, with its lowest 48 atoms held, in a cell of 1.17 nm² by 22.5 Å, with a dipole correction. Its k-mesh is 2×2 shifted for structures and 3×3 for energies, which are extrapolated from a Gaussian smearing of 0.2 eV. Each energy had a search for lower electronic states. rev-vdW-DF2's also tested for a magnet, and the other methods have spin only where it found one. In a bond or a structure the slab's atoms are marked (s) and the layer's (l), and z is from the slab's highest atom under the layer alone. Atoms count as bonded within 1.22 times the sum of their covalent radii plus 0.1 Å, and hollows of different stacking aren't told apart. Wavenumbers are with the slab held still, so by the reduced mass the stretch of a bond to one of its atoms is too low, by up to about half where that atom is much the lighter. The layer is held still too, so the stretch of a heavy atom's bond to one of its light atoms can be several times too low. The layer serves as the surface. Its atoms stay near their places in the lowest arrangement found in which all touch the slab, and none of the slab's moves by over about 1.8 Å. Each energy is taken against that layer alone. Whatever the equation names is added to the whole layer. Whether such a layer would form, or last at a process's temperature, isn't tested here.", "the_layer_alone_in_rev-vdW-DF2": {"copies_by_their_bonds": {"Si to 1 Co and 1 Si": 6, "Si to 2 Co and 1 Si": 3, "Si to 1 Co": 2, "Si to 2 Co and 2 Si": 2, "Si to 1 Si": 2, "Si to 2 Co and 3 Si": 1}, "contacts_of_bonding_length_between_copies": {"Si–Si": 22}}, "known_errors": ["Against 9 binding energies of H, O and small molecules on Ru, Rh and Ir, derived from measurements, the mean absolute error was 0.33 eV (29% of the mean size) in rev-vdW-DF2, 0.49 (43%) in r²SCAN+rVV10, 0.33 (29%) in optB88-vdW and 0.29 (25%) in RPBE. In rev-vdW-DF2, all of them were too strong. RPBE's error is mostly that of NH₃ and two alkanes, which it binds too weakly or not at all. In rev-vdW-DF2, 7 differences between them of over 0.2 eV (0.61 on average) were 25% off, and 100% had the right sign. So rev-vdW-DF2 missed our pass mark (0.2 eV and 25%, with differences under 50% off and 85% right in sign). Trends between faces are barely tested. No measured case had a halogen, a precursor or a large ligand, or was on Mo or a compound.", "That check is of clean faces. Among spectators only two values were checked, water's binding among O on Ru and CO's barrier to burning among O on Rh (with 0.44 of a layer, against the measured 0.5), and the mean absolute error was 0.18 eV (20% of the mean size) in rev-vdW-DF2, 0.33 (37%) in r²SCAN+rVV10, 0.18 (21%) in optB88-vdW and 0.27 (30%) in RPBE. These are too few for a pass.", "A lower arrangement may exist. A fragment that is no step's reactant has seldom had such a start.", "Of 161 random states and tops on covered faces, a search twice as long from another seed found one lower by over 0.1 eV for 29 (18%), by 1.12 eV at most, and only a higher one for 25. It found one for 1 of the 2 that had none.", "In 14 random cases with no spin in the narrower cells, VASP's r²SCAN+rVV10 gave the saddles' heights over their two ends within 0.008 eV of this program's on average (1.0% of their mean size), and 0.04 eV at worst."], "search": "The learned potential PET-MAD relaxed 32 starts. Another learned potential relaxed the lowest again, with more starts. DFT relaxed 3 of the proposed structures.", "reaction": "Co(solid) → Co*", "its_energy_eV": {"covered": {"rev-vdW-DF2": -0.36, "r²SCAN+rVV10": -0.11, "optB88-vdW": -0.27, "RPBE": -0.27, "range": "0.25 eV, 99% of their mean size (0.25 eV without RPBE)", "signs": "agree"}, "clean": {"rev-vdW-DF2": 1.12, "optB88-vdW": 1.08, "RPBE": 0.96}}, "rise_from_the_clean_face_eV": {"rev-vdW-DF2": -1.48, "r²SCAN+rVV10": -1.63, "optB88-vdW": -1.35, "RPBE": -1.23, "range": "0.40 eV, 28% of their mean size (0.28 eV without RPBE)", "signs": "agree"}, "in_rev-vdW-DF2": {"bonded": "Co to 3 Co and 5 Si", "bonded_on_the_clean_face": "Co to 3 Co and 2 Si", "bonds_to_the_slab_Å": {"Co1–Si(l)": [2.22, 2.27, 2.29], "Co1–Si(s)": [2.24, 2.3], "Co1–Co(s)": [2.68, 2.71, 2.71]}, "bader_charge_e": -0.49, "work_function_eV": {"the_layer_alone": 4.54, "with_it": 4.54}, "wavenumbers_cm-1": "194 229 247", "structure_Å": "Co1 0.00 0.00 1.03; Co(s) 0.30 -1.66 -1.10; Si(s) -0.67 0.63 -1.01; Si(s) 1.92 -0.03 -0.23; Co(s) 1.00 2.14 -0.25; Co(s) -2.24 -0.90 -0.21; Si(l) -2.12 0.51 1.64; Si(l) 0.08 2.10 1.93; Si(l) 0.86 -2.04 1.21"}, "notes": ["The solid metal has r²SCAN+rVV10's own change with spin, which is larger than rev-vdW-DF2's. So no energy against it is given in that method where the surface takes rev-vdW-DF2's."], "notes_on_the_results": {"doubts": ["Co* on the clean face has a moment, but r²SCAN+rVV10 would make the whole slab a magnet. So that method ran without spin, and its energy includes rev-vdW-DF2's change with spin, of -0.08 eV."]}, "run_times": ["a search for a fragment's layers with the learned potential PET-MAD (120 atoms): 4,148 s on 16 vCPUs (AMD EPYC).", "anneals by molecular dynamics, and relaxations with a learned potential, and not DFT (112 atoms): 157 s on one shared H100.", "relaxations with a learned potential, and not DFT, 2 runs (112 to 113 atoms): 2 to 6 s each on one shared H100.", "rev-vdW-DF2 relaxation of a slab in our DFT code, 8 runs (112 to 113 atoms): 80 to 746 s each on 16 vCPUs (AMD EPYC, Intel Xeon).", "rev-vdW-DF2 single point on a slab in our DFT code, with a search for lower electronic states, 4 runs (112 to 113 atoms): 26 to 865 s each on 16 vCPUs (AMD EPYC, Intel Xeon).", "a search for a fragment's poses with the learned potential PET-MAD (113 atoms): 132 s on 16 vCPUs (AMD EPYC).", "r²SCAN+rVV10 single point on a slab in our DFT code, with a search for lower electronic states, 2 runs (112 to 113 atoms): 227 to 244 s each on 16 vCPUs (AMD EPYC).", "optB88-vdW single point on a slab in our DFT code, with a search for lower electronic states, 2 runs (112 to 113 atoms): 57 to 71 s each on 16 vCPUs (AMD EPYC).", "RPBE single point on a slab in our DFT code, with a search for lower electronic states, 2 runs (112 to 113 atoms): 55 to 90 s each on 16 vCPUs (AMD EPYC, Intel Xeon).", "rev-vdW-DF2 force constants of an adsorbate by finite differences in our DFT code (113 atoms): 102 s on 16 vCPUs (AMD EPYC)."]}